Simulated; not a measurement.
{"formula": "CuMgInTe3", "space_group": "Cm", "property": "surface energy and band edges", "of": {"face": "(1 1 0)", "terminations": ["half a plane of Cu, with Te at 0.66 Å and Mg at 1.43 Å beneath it as cut", "half a plane of Cu, with Te at 0.65 Å and In at 1.42 Å beneath it as cut"]}, "method": {"name": "r²SCAN+rVV10 on a slab", "program": "dft"}, "notes": ["The cut leaves half of one plane on each side, and a face that ends in a whole plane can have very different values.", "The cut breaks 4.5 Cu–Te (2.57 to 2.60 Å), 2.3 In–Te (2.84 Å) and 2.3 Mg–Te (2.78 Å) bonds per nm², for the two new faces together.", "The slab's two sides differ, so its energy and stress are their means, and any pair of numbers is in the order of the terminations.", "The slab is bare and stoichiometric. A learned potential (PET-OMat) chose its cut.", "The values leave out spin–orbit coupling.", "The remaining notes are on the crystal's structure and ground state.", "r²SCAN+rVV10 puts Cu's and Ag's filled d levels too high, so such a compound's gap is typically 0.6 to 1.1 eV too narrow, and can close.", "With spin–orbit coupling a gap in r²SCAN+rVV10 is usually too narrow, so it needn't be nearer the real one than the gap without."], "caution": "Some of these results are doubtful; see the notes after them.", "structure": {"cell": {"a": 14.748, "b": 4.443, "c": 6.277, "beta": 115.18}, "sites": [["Cu", "2a", 0, 0, 0], ["Mg", "2a", 0.3384, 0, 0.3245], ["In", "2a", 0.6631, 0, 0.6373], ["Te", "2a", 0.1572, 0, 0.9131], ["Te", "2a", 0.4985, 0, 0.2042], ["Te", "2a", 0.8448, 0, 0.5957]], "relaxed_in": "r²SCAN+rVV10", "starting_structure": "a calculated one, made by putting other elements into a structure from the Materials Project or the Crystallography Open Database and relaxing it with the learned potential PET-OMat", "slab": {"atoms": 72, "thickness_A": 25.3, "surface_cell": {"a": 7.7, "b": 11.75, "gamma": 102.7}}}, "values": {"mean_surface_energy_J_per_m2": null, "ionisation_energy_eV": null, "electron_affinity_eV": null}, "ground_state": {"method": "r²SCAN+rVV10", "program": "dft", "energy_above_hull_meV_per_atom": 27, "magnetic_order": "none"}, "notes_on_the_results": {"notes": ["As cut, the slab has an electric field inside, from a polar cut or from charge that passes between its sides, and it wasn't relaxed. Another termination of this face needn't have one. Such a field tilts a slab's levels, and makes its energy depend on its thickness. So its figures are unreliable, and none is given as a value."], "on_the_method": {"known_error": "None applies, since it gives no value."}}, "run_times": {"this_property": ["The learned potential PET-OMat, first guess at the structure, which DFT may not use (6 atoms): 10 s on 4 vCPUs (AMD EPYC).", "The learned potential PET-OMat, screening and relaxations of candidate slabs, 5 runs (at most 128 atoms): from 32 s (1 face) to 5.6 min (15 faces) on 16 vCPUs (AMD EPYC), summing to 9.0 min.", "r²SCAN+rVV10 relaxation in a fixed cell (30 atoms, 8 k-points, cell with vacuum, 5 steps): 4.3 min on 4 vCPUs (Intel Xeon).", "r²SCAN+rVV10 relaxation in a fixed cell (48 atoms, 8 k-points, cell with vacuum, 6 steps): 2.0 min on 16 vCPUs (AMD EPYC).", "r²SCAN+rVV10 single point, 6 runs: from 25 s (6 atoms, 168 k-points) to 3.6 min (6 atoms, 1,170 k-points) on 4 vCPUs, summing to 6.8 min.", "r²SCAN+rVV10 single point, 24 runs: from 13 s (12 atoms, 96 k-points) to 7.0 min (72 atoms, 40 k-points, cell with vacuum) on 16 vCPUs (AMD EPYC), summing to 41 min.", "r²SCAN+rVV10 single point with band energies (48 atoms, 15 k-points, bands at 17 k-points, cell with vacuum): 2.6 min on 16 vCPUs (AMD EPYC).", "r²SCAN+rVV10 single point with band energies, 2 runs (6 atoms, bands at 1 k-point): 10 s (72 k-points) and 13 s (135 k-points) on 4 vCPUs (AMD EPYC).", "HSE06 single point with band energies (6 atoms, 72 k-points, bands at 3 k-points): 27 s on 16 vCPUs (Intel Xeon).", "HSE06 single point (30 atoms, 6 k-points, cell with vacuum): 23 min on 16 vCPUs (AMD EPYC).", "Together these used 22 vCPU-hours.", "These runs were for 8 cuts of its faces together."]}}